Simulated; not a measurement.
{"formula": "AgCdAlTe3", "space_group": "Cm", "property": "point defect", "of": {"defect": "Cd on Ag's site"}, "method": {"name": "r²SCAN+rVV10 supercell at one k-point, searched from several starting structures in PBEsol, corrected for its size, and set against HSE06's band edges", "program": "VASP 6.6.1, with our DFT code for the band edges and the permittivity, and pydefect 0.10.1 for the correction"}, "notes": ["Charges from +1 to −1 were calculated, in a supercell of 48 atoms whose images lie 10.9 Å apart. There, at one mean-value k-point, away from Γ, VASP relaxed twelve defect structures with PBEsol, and then, with r²SCAN+rVV10, the best at each charge that the defect held. A relaxation stops, often at its first step in the second functional, once it is predicted to gain under 4 meV more in the first or 8 meV in the second, and that gain is counted. One that runs out of steps may have up to 50 meV left. The size correction (after Kumagai and Oba) uses a static permittivity of 9.8 to 10.3 by axis.", "Only the nearest neighbours are listed, so longer bonds may be left out.", "The remaining notes are on the crystal's structure and ground state.", "r²SCAN+rVV10 puts Cu's and Ag's filled d levels too high, so such a compound's gap is typically 0.6 to 1.1 eV too narrow, and can close."], "values": {"host_band_gap_eV": 1.32, "stable_charges": [1, 0], "transition_levels": [{"charges": "+1/0", "above_valence_band_eV": 1.3, "below_conduction_band_eV": 0.02, "kind": "shallow donor"}], "formation_energy_with_fermi_level_at_valence_band_top_eV": {"+1": -0.24, "0": 1.07, "-1": 2.81}, "formation_energy_with_fermi_level_in_mid_gap_eV": 0.42, "growth_for_these_energies": {"favours_the_defect": "most", "chemical_potentials_from_elements_at_0_K_eV": {"Cd": -0.7, "Ag": 0.0}, "in_equilibrium_with": ["the phases into which the crystal would decompose, in its place", "elemental Ag", "solid AgAlTe₂ from the Materials Project", "solid CdAl₂Te₄ from the Materials Project"]}, "opposite_growth": {"chemical_potentials_from_elements_at_0_K_eV": {"Cd": -1.03, "Ag": -0.12}, "in_equilibrium_with": ["the phases into which the crystal would decompose, in its place", "elemental Te", "solid CdTe from the Materials Project", "solid Ag₂Te from the Materials Project"], "adds_to_formation_energy_eV": 0.22}}, "structure": {"cell": {"a": 14.828, "b": 4.427, "c": 6.434, "beta": 115.74}, "sites": [["Ag", "2a", 0, 0, 0], ["Cd", "2a", 0.3283, 0, 0.3257], ["Al", "2a", 0.6595, 0, 0.6421], ["Te", "2a", 0.1602, 0, 0.8833], ["Te", "2a", 0.5014, 0, 0.2558], ["Te", "2a", 0.8242, 0, 0.5899]], "relaxed_in": "r²SCAN+rVV10", "starting_structure": "a calculated one, made by putting other elements into a structure from the Materials Project or the Crystallography Open Database and relaxing it with the learned potential PET-OMat"}, "ground_state": {"method": "r²SCAN+rVV10", "program": "our DFT code", "energy_above_hull_meV_per_atom": 20, "magnetic_order": "none"}, "notes_on_the_results": {"notes": ["Aligned by the mean electrostatic potential, HSE06's valence-band top lies 0.30 eV below r²SCAN+rVV10's, and its conduction-band bottom 0.12 eV above r²SCAN+rVV10's, whose gap is 0.90 eV with the supercell's settings. These values leave out spin–orbit coupling, which narrows the ground state's gap by 0.07 eV. Unless it is said below, a deep level stays put while those edges move, so its depth changes by that edge's shift.", "The level (+1/0) is shallow: no deeper state of its electron was found by a search that began in PBEsol, and a hydrogen-like model with a calculated band mass of 0.15 free-electron masses binds it by roughly 0.02 eV. No negative state was found to be stable in the gap (though the crossing (+1/−1) lies only 0.20 eV inside the conduction band).", "At a charge of +1, it has 4 Te at 2.80 to 2.88 Å, where Ag had 4 Te at 2.75 to 2.79 Å.", "At a charge of −1 it or the atoms near it can rearrange, but the best such structure that was found misses being stable by 0.42 eV where it comes nearest: it has 1 Al at 2.63 Å, 3 Te at 2.84 to 3.13 Å and 1 Ag at 2.98 Å, where Ag had 4 Te at 2.75 to 2.79 Å (of which 1 Te is now 4.22 Å away), and lies 1.9 Å off the site.", "These energies put the crystal 20 meV per atom above its competing phases of other formulas, which is within the functional's error, so it is taken as level with them, which narrows the chemical potentials' range or fixes them.", "With the Fermi level less than 0.24 eV above the valence-band top its energy is below zero, so it would form until it had pushed the Fermi level back."], "on_the_method": {"known_error": "This sort of defect wasn't checked systematically, but donors' levels deeper than 0.1 eV were 0.4 eV from measured ones on average, and anion vacancies' 0.6 eV; formation energies were 0.5 eV off for Schottky and Frenkel pairs, nearly all in halides, and a like calculation of neutral oxygen vacancies was 0.8 eV off."}}, "run_times": {"this_property": ["Our DFT code, r²SCAN single point, 2 runs (6 atoms): 5 s (48 k-points) and 29 s (192 k-points) on 4 vCPUs.", "Our DFT code, r²SCAN single point with band energies (6 atoms, 135 k-points, bands at 164 k-points): 17 s on 16 vCPUs (Intel Xeon).", "Our DFT code, r²SCAN single point with band energies (6 atoms, 135 k-points, bands at 21 k-points): 22 s on 4 vCPUs (Intel Xeon Platinum 8488C).", "Our DFT code, HSE06 single point with band energies (6 atoms, 72 k-points, bands at 2 k-points): 77 s on 16 vCPUs (AMD EPYC).", "Our DFT code, HSE06 single point (6 atoms, 72 k-points): 59 s on 16 vCPUs (AMD EPYC).", "Our DFT code, r²SCAN single point with band energies (6 atoms, 135 k-points, bands at 4 k-points): 14 s on 4 vCPUs (AMD EPYC).", "Our DFT code, r²SCAN DFPT Γ-point phonons, permittivity and Born charges with their ground state (6 atoms, 135 k-points, further k-points of its own for the field's response): 66 s on 16 vCPUs (AMD EPYC).", "pydefect, finite-size charge corrections, 18 runs: 1 to 4 s each on 4 vCPUs, summing to 45 s.", "Its runs, timed or not, include those on the perfect crystal, and any on an element, but not those behind its hull of competing phases."]}}